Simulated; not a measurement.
{"formula": "Ir3Ga", "space_group": "I4/mmm", "property": "band gap", "method": {"name": "HSE06, without phonons or spin–orbit coupling", "program": "dft", "known_error": "In our tests HSE06 closed several narrow gaps, of up to 0.3 eV, and an optical one of 0.75 eV. A zero can also be false where the real crystal has a lower symmetry."}, "values": {"band_gap_eV": 0.0, "band_gap_with_spin_orbit_eV": null}, "structure": {"cell": {"a": 3.888, "c": 7.491}, "sites": [["Ir", "2a", 0, 0, 0], ["Ir", "4d", 0, 0.5, 0.25], ["Ga", "2b", 0, 0, 0.5]], "relaxed_in": "r²SCAN", "starting_structure": "a calculated one from the Alexandria database"}, "ground_state": {"method": "r²SCAN", "program": "dft", "energy_above_hull_meV_per_atom": 67, "band_gap_eV": 0.0, "band_gap_with_spin_orbit_eV": 0.0, "magnetic_order": "none"}, "notes_on_the_results": {"notes": ["HSE06 with spin–orbit coupling wasn't run, since so plain a metal would have no gap with it either.", "The remaining notes are on the crystal's structure and ground state.", "Spin–orbit coupling takes the ground state's density of states at the Fermi level from 0.45 to 0.54 per eV per atom."]}, "run_times": {"this_property": ["HSE06 single point with band energies (4 atoms, 245 k-points, bands at 12 k-points): 10 s on 16 vCPUs (AMD EPYC)."]}}